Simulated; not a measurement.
{"formula": "CsC10", "space_group": "Im-3", "property": "Bader charges", "method": {"name": "r²SCAN, with Bader's analysis of the density", "program": "our DFT code", "known_error": "In our tests on over 100 crystals, our DFT code's and VASP's mean charges of an element differed by 0.01 e in the median, and by about 0.3 e at most, in perchlorates, where our DFT code's match a calculation with all the electrons."}, "notes": ["A Bader charge is not an oxidation state: in a salt it's usually smaller, and in an alloy it also counts how the atoms share the space.", "Our own script averages the atoms' charges, and gives any maximum of the density on a bond between two like atoms of a non-metal or metalloid to those atoms."], "structure": {"cell": {"a": 11.861}, "sites": [["Cs", "12e", 0.2222, 0, 0.5], ["C", "24g", 0, 0.06, 0.2937], ["C", "48h", 0.0607, 0.2185, 0.1949], ["C", "48h", 0.0984, 0.1206, 0.2559]], "relaxed_in": "r²SCAN", "starting_structure": "a measured one from the Crystallography Open Database"}, "values": {"mean_charges_e": {"Cs": 0.81, "C": -0.08}, "mean_basin_volumes_Å3": {"Cs": 36.6, "C": 10.0}}, "ground_state": {"method": "r²SCAN", "program": "our DFT code", "energy_above_hull_meV_per_atom": 249, "magnetic_order": "none"}, "notes_on_the_results": {"notes": ["The remaining notes are on the crystal's structure and ground state.", "At its size, the gap in r²SCAN is typically 20 to 40% too narrow, by our tests, and can be under half the real one."]}, "run_times": {"this_property": ["Our DFT code, r²SCAN single point with Bader charges (66 atoms, 4×4×4 k-mesh): 20 s on 16 vCPUs (Intel Xeon)."]}}